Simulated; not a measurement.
{"formula": "HfOS", "space_group": "P4/nmm", "property": "band gap under pressure", "method": {"name": "r²SCAN, from cells of slightly less and more volume with the shape and atoms relaxed, at 0 K", "program": "dft", "known_error": "In our tests of r²SCAN on nine mostly stiff crystals without moments, the gap's dE/d ln V was on average 1.0 eV from the measured one and its dE/dP 7 meV per GPa, though a soft crystal's error per GPa can be many times that."}, "notes": ["The slopes leave out spin–orbit coupling, which can change them.", "The remaining notes are on the crystal's structure and ground state.", "The gap in r²SCAN is typically 20 to 30% too narrow, by our tests.", "With spin–orbit coupling a gap in r²SCAN is usually too narrow, so it needn't be nearer the real one than the gap without."], "structure": {"origin_choice": 2, "cell": {"a": 3.568, "c": 6.355}, "sites": [["Hf", "2c", 0.25, 0.25, 0.1962], ["O", "2a", 0.75, 0.25, 0], ["S", "2c", 0.25, 0.25, 0.6291]], "relaxed_in": "r²SCAN", "starting_structure": "a calculated one from the Materials Project"}, "values": {"gap_slope_with_pressure_meV_per_GPa": -21.9, "gap_slope_with_log_volume_eV": 4.09, "least_direct_gap_slope_with_log_volume_eV": 4.09, "hydrostatic_bulk_modulus_GPa": 187}, "ground_state": {"method": "r²SCAN", "program": "dft", "energy_above_hull_meV_per_atom": 56, "band_gap_eV": 1.52, "band_gap_with_spin_orbit_eV": 1.42, "magnetic_order": "none"}, "notes_on_the_results": {"notes": ["With 2% less and more volume (steps of 0.02 in ln V), and the shape and atoms relaxed, the pressure changes by +3.91 and −3.56 GPa, which is a bulk modulus of 187 GPa. Each 1% of volume changes a by 0.31% and c by 0.38%.", "The r²SCAN gap changes by −83 meV when squeezed and by +80 meV when stretched, so dE/d ln V is 4.09 eV and dE/dP is −21.9 meV per GPa.", "The gap stays direct, so the least direct gap has nearly the same slope.", "The remaining notes are on the crystal's structure and ground state.", "The crystal lies 56 meV per atom above another structure of this formula, one from the Materials Project in space group P2_13."]}, "run_times": {"this_property": ["r²SCAN relaxation in a fixed cell, 7 runs (6 atoms, 486 k-points): from 15 s (2 steps) to 22 s (4 steps) on 4 vCPUs (Intel Xeon), summing to 2.2 min.", "r²SCAN single point with band energies, 3 runs (6 atoms, bands at 45 k-points): from 7 s (100 k-points) to 9 s (128 k-points) on 4 vCPUs (Intel Xeon), summing to 24 s.", "Together these used 11 vCPU-minutes."]}}